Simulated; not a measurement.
{"formula": "Ni15RhAl4", "space_group": "P4/mmm", "property": "orbital make-up of the electronic states", "method": {"name": "r²SCAN, with Löwdin's projections of the states", "program": "our DFT code", "known_error": "In our tests on 61 crystals, our DFT code and VASP agreed within 0.05 eV on a centre and 1 point on a share nine times in ten, but another choice of orbitals often changes a share by 10 to 60% of itself, and typically moves a centre by 0.1 eV, or by 0.3 for an early metal's d and 0.7 for a metal's p."}, "notes": ["Our DFT code projects the states on free atoms' orbitals, made orthogonal by Löwdin's method, and our own script averages over energy, so counts and shares are approximate.", "A shell's centre is the mean energy of the middle 80% of its filled states, over all its element's atoms, and its marks are the means around their 10% and 90% points. Its count includes its share of the bonds, so a formally empty shell has one too.", "Energies are from the Fermi level, and states are counted down to −12 eV, or −17 for Al 3p. A shell may have gaps between its marks, so its centre is a mean and needn't be a level. Weight in a distant band can pull a mark far out, and the centre too.", "Densities of states are of both spins, and are converged to about 5%, except beside narrow peaks and in dips. Those at the Fermi level are averaged over about 0.1 eV, so beside a steep edge they take in its tail.", "The rest of the states lies in shells that aren't named, such as most elements' outer s, or in no orbital, as between the atoms. Most metals' empty p shells aren't projected on, so their neighbours' counts and shares take in part of that weight.", "The remaining notes are on the crystal's structure and ground state.", "r²SCAN can give a metal moments that are too large, or that the real one lacks, and can choose the wrong order."], "caution": "The crystal's structure or ground state is in some doubt; see the notes after the results.", "values": {"filled_shells": {"Ni 3d": {"electrons_per_atom": 8.8, "centre_eV": -2.15, "lower_mark_eV": -4.0, "upper_mark_eV": -0.8}, "Rh 4d": {"electrons_per_atom": 8.4, "centre_eV": -3.31, "lower_mark_eV": -5.4, "upper_mark_eV": -0.7}, "Al 3p": {"electrons_per_atom": 2.4, "centre_eV": -4.37, "lower_mark_eV": -7.4, "upper_mark_eV": -1.7}}, "states_at_the_fermi_level_per_eV_per_atom": 0.72, "mean_states_per_eV_per_atom_in_ranges_from_the_fermi_level": {"−1.5 to 0 eV": 1.71, "−0.3 to 0 eV": 0.64, "0 to 0.3 eV": 0.77, "0 to 1.5 eV": 0.5}, "shares_at_the_fermi_level_percent": {"Ni 3d": 79, "Rh 4d": 7, "Al 3p": 4, "the rest": 10}, "states_at_the_fermi_level_per_eV_per_atom_of_its_element": {"Ni 3d": 0.76, "Rh 4d": 1.03, "Al 3p": 0.16}}, "structure": {"cell": {"a": 3.542, "c": 17.67}, "sites": [["Ni", "1a", 0, 0, 0], ["Ni", "2e", 0, 0.5, 0.5], ["Ni", "2g", 0, 0, 0.2018], ["Ni", "2g", 0, 0, 0.4005], ["Ni", "4i", 0, 0.5, 0.1022], ["Ni", "4i", 0, 0.5, 0.3015], ["Rh", "1c", 0.5, 0.5, 0], ["Al", "2h", 0.5, 0.5, 0.2035], ["Al", "2h", 0.5, 0.5, 0.4012]], "relaxed_in": "r²SCAN", "starting_structure": "a calculated one from the Alexandria database"}, "ground_state": {"method": "r²SCAN", "program": "our DFT code", "energy_above_hull_meV_per_atom": 42, "magnetic_order": "ferromagnetic"}, "notes_on_the_results": {"notes": ["Within 1.5 eV of the Fermi level the density of states, per eV and atom and averaged over about 0.1 eV, is highest (2.70) at −1.30 eV. Within 1.5 eV of the Fermi level it is lowest (0.32) at +1.00 eV.", "The remaining notes are on the crystal's structure and ground state.", "The ground state leaves out spin–orbit coupling, which is strong on Rh, and can change or remove the moments, and with them the order and any gap."]}, "run_times": {"this_property": ["Our DFT code, r²SCAN single point with density of states (20 atoms, 300 k-points, 1,444-point k-mesh for the density of states, spin-polarised): 75 s on 16 vCPUs (AMD EPYC)."]}}